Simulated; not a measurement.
{"material": "amorphous SiO₂/largely crystalline HfO₂ with an oxide layer of 75% Nb and 25% Ga", "family": "dipole layers between amorphous silica and largely crystalline hafnia", "design": {"dopant": "Ga", "codopant": "Nb", "share": 75}, "added_cations_1e14_per_cm2": {"Ga": 1.81, "Nb": 5.44}, "method": "Learned potentials made this structure. NEP89 quenched the two films, and PET-MAD relaxed them, and then, with every mass set to 25 u, melted the middle of the stack at 5000 K, held it at 3200 K for 4.5 ps, cooled it to 1400 K in 9 ps and then to 100 K, and relaxed it. r²SCAN at 500 eV (PAW, Γ point, dipole correction) then relaxed it for up to 12 steps, towards 0.12 eV/Å. Atoms tagged 0 stayed where the potentials put them, and those tagged 2 moved as one body. The undoped stacks' and crystalline oxides' values were calculated beforehand in the DFT code, with the same PAW files. A threshold shift is the vacuum step of a blank, which is the same stack with a layer of HfO₂, less this stack's.", "check_against_measurements": "This method missed its check: for six elements, differences between mean shifts were 0.32 V off, where 0.25 was allowed and predicting no change gives 0.44. That supports a large change's direction, and not its size. The other quantities are unchecked. No measured shift was compared for Ga. No measured shift was compared for Nb.", "limits": "There is no silicon channel, gate metal or fixed charge, and the layer was put at the interface by hand. The potentials have no explicit long-range electrostatics. PET-MAD's energies favour large dipoles more than r²SCAN's do, so it probably exaggerates differences between layers. The slab's free faces can set its gap. The melt's height is fixed by an assumed volume for each oxide, which the added thickness mostly repeats.", "note": "This is one small glass. Its step scatters from glass to glass by 0.6 to 1.2 V, depending on the layer, so only the mean of many is a prediction. A state's shares are as the DFT code divides it among the atoms, and another division would give other shares.", "zero_of_the_shifts": "The blank only adds HfO₂ to HfO₂, which should shift nothing, yet its vacuum step lies 0.26 ± 0.05 V from that of the stack with no layer, for an unknown cause. So the zero of these shifts is unsure by about that much, and those from the blank were mostly more negative than the measured ones. This layer's mean shift is negative from the blank and positive from the stack with no layer, so the calculation doesn't show which way it moves a threshold.", "threshold_shift_of_all_cells_V": {"mean": -0.053, "standard_error": 0.064, "cells": 125, "mean_from_the_stack_with_no_layer": 0.201}, "r2SCAN": {"vacuum_step_hafnia_less_silica_eV": -0.689, "slab_gap_eV": 3.079, "highest_filled_state_shares": {"O": 0.94, "Si": 0.0, "Hf": 0.05, "Nb": 0.01, "Ga": 0.0}, "lowest_empty_state_shares": {"O": 0.34, "Si": 0.01, "Hf": 0.02, "Nb": 0.61, "Ga": 0.02}, "threshold_shift_V": -1.166, "largest_force_left_eV_per_angstrom": 0.088, "dopants": {"Ga": {"effective_coordination_number": 3.58, "oxygen_bond_angstrom": 1.833, "share_of_its_oxygens_on_Si": 0.0, "share_of_its_oxygens_on_Hf": 0.14}, "Nb": {"effective_coordination_number": 4.94, "oxygen_bond_angstrom": 1.931, "share_of_its_oxygens_on_Si": 0.23, "share_of_its_oxygens_on_Hf": 0.42}}, "Si_O_Si_bridges": 44, "oxygens_on_one_Si": 8, "O_O_bonds": 0}, "structure_from_the_learned_potentials": {"cell_angstrom": [10.5, 10.5, 29.0], "elements": "O O O O O O O O O O Si O O Si O Si O Si Si Si O O Si O Si Si O O O O O O O O O Si Si Si Si O O O O Si Si Si Si O O O O O O Si O Si Si Si O Si Si O O O Si O O O O O O O Hf O O Hf O O O Hf Hf O Hf O Hf Hf Hf Hf O Hf O O Hf O O O Hf Hf Hf O O O O O O O O O O O O Hf Hf O Hf Hf O O O Hf O O Hf O O O O O Hf O O O O O O Hf O O Hf O O O O Hf O Nb O O Nb O O O Nb O O O O Ga O O Nb O Nb O Ga Nb O O O O", "tags": "00000010100110011001011100111000000101111111001101010010101110101011111111121122221111221121212211222221111222121122121111112121212212212211222211111111111111111111111111", "positions_angstrom": [[5.554, 1.892, 5.993], [6.562, 4.452, 5.485], [10.26, 9.547, 7.431], [0.335, 1.472, 8.55], [4.855, 10.169, 7.358], [3.696, 0.195, 5.017], [9.5, 4.57, 11.402], [0.95, 10.071, 5.104], [1.227, 8.65, 12.035], [6.982, 8.707, 7.459], [5.445, 3.518, 6.288], [3.155, 7.465, 13.327], [4.835, 0.935, 11.139], [2.313, 3.588, 5.921], [0.058, 5.784, 7.696], [3.609, 6.994, 9.418], [2.162, 4.868, 12.464], [0.138, 5.9, 6.082], [1.889, 1.726, 8.153], [4.302, 7.734, 12.223], [4.656, 7.613, 8.263], [2.117, 6.964, 8.769], [7.298, 6.411, 16.502], [7.922, 3.717, 9.445], [2.177, 0.62, 5.477], [10.296, 10.442, 8.759], [6.951, 4.316, 11.841], [2.273, 0.578, 11.767], [8.508, 2.134, 11.433], [8.821, 9.131, 5.4], [3.919, 3.954, 5.83], [5.776, 3.847, 7.878], [0.394, 7.495, 5.732], [2.238, 0.575, 7.086], [6.264, 9.827, 5.217], [5.769, 10.093, 11.228], [7.304, 8.705, 5.845], [3.368, 1.514, 10.848], [0.818, 6.026, 9.097], [10.433, 6.646, 12.716], [8.882, 0.122, 9.554], [6.341, 5.768, 9.794], [3.665, 7.949, 10.725], [2.625, 4.557, 10.922], [7.601, 5.665, 5.928], [6.919, 4.729, 8.682], [8.664, 0.562, 11.116], [5.139, 9.13, 12.375], [7.612, 5.646, 7.55], [3.73, 5.501, 10.151], [9.173, 5.46, 5.481], [10.052, 0.161, 11.885], [2.057, 3.175, 7.469], [10.387, 9.056, 5.888], [0.9, 9.812, 9.775], [5.102, 0.3, 5.874], [6.628, 5.866, 11.402], [5.566, 8.991, 8.224], [1.355, 4.684, 9.893], [0.965, 10.047, 11.361], [8.225, 3.648, 11.047], [7.103, 7.134, 5.391], [5.41, 6.527, 12.211], [1.957, 2.213, 5.055], [9.552, 6.199, 11.46], [1.336, 4.87, 5.571], [5.83, 9.454, 9.744], [8.009, 6.724, 11.589], [3.273, 3.08, 11.144], [10.236, 6.735, 10.083], [2.919, 1.382, 9.33], [7.298, 10.401, 11.66], [4.978, 2.892, 18.563], [8.684, 3.41, 16.478], [8.706, 9.875, 19.691], [1.404, 7.293, 22.45], [3.533, 4.656, 15.006], [1.482, 4.636, 19.722], [8.404, 5.928, 23.926], [10.154, 4.628, 23.555], [4.906, 2.044, 22.453], [4.906, 5.925, 23.922], [10.117, 5.88, 19.764], [8.418, 1.831, 20.32], [1.478, 3.286, 18.253], [8.284, 8.316, 18.384], [6.652, 9.877, 23.552], [6.657, 4.632, 23.553], [6.909, 7.983, 16.657], [6.876, 0.387, 19.86], [6.652, 8.405, 22.16], [5.223, 10.144, 16.56], [1.403, 2.043, 22.455], [1.444, 7.08, 20.355], [1.403, 8.733, 23.976], [8.402, 0.675, 23.93], [4.921, 8.454, 17.667], [10.21, 0.724, 19.902], [10.152, 9.879, 23.553], [3.155, 3.154, 22.169], [10.154, 3.155, 22.167], [8.401, 8.734, 23.972], [4.907, 3.485, 23.98], [4.918, 6.952, 20.417], [1.416, 1.898, 20.36], [8.543, 4.537, 19.994], [10.192, 4.739, 17.937], [4.9, 0.675, 23.925], [10.154, 8.404, 22.163], [3.154, 8.406, 22.163], [1.325, 9.651, 17.152], [8.403, 7.293, 22.448], [3.334, 5.722, 19.787], [9.065, 9.601, 16.995], [4.903, 7.293, 22.449], [3.155, 4.628, 23.555], [1.245, 9.899, 19.942], [1.405, 5.924, 23.924], [4.834, 4.328, 20.093], [6.584, 5.673, 19.766], [10.261, 2.054, 18.368], [1.724, 9.664, 14.398], [1.61, 8.334, 18.697], [7.312, 1.459, 14.823], [8.405, 3.486, 23.98], [2.908, 6.946, 18.151], [10.151, 5.876, 21.968], [1.299, 3.694, 16.254], [8.404, 2.042, 22.455], [4.941, 1.426, 20.173], [1.403, 3.482, 23.983], [3.146, 0.627, 21.969], [8.34, 7.118, 20.289], [3.154, 5.878, 21.969], [10.15, 0.626, 21.97], [2.993, 0.575, 19.869], [4.903, 8.733, 23.976], [6.651, 0.627, 21.969], [8.388, 3.158, 18.523], [6.834, 1.629, 18.324], [1.401, 0.674, 23.927], [6.656, 5.877, 21.966], [6.657, 3.155, 22.166], [3.152, 9.88, 23.554], [3.5, 4.418, 17.899], [1.933, 4.115, 14.28], [7.842, 6.251, 18.056], [4.15, 7.407, 16.001], [5.587, 1.127, 15.524], [10.217, 1.013, 15.17], [10.245, 7.511, 18.436], [2.05, 2.331, 13.912], [4.348, 5.681, 16.516], [6.141, 5.456, 15.86], [3.558, 9.43, 18.857], [10.285, 8.265, 14.805], [6.396, 9.123, 18.978], [8.933, 2.282, 15.033], [5.322, 6.389, 18.118], [1.02, 5.905, 14.937], [10.071, 4.863, 15.953], [10.003, 3.755, 14.369], [1.206, 7.683, 13.684], [4.389, 0.897, 14.112], [2.632, 0.595, 13.838], [0.014, 9.833, 15.871], [5.026, 2.566, 16.491], [3.038, 1.926, 18.383], [8.678, 6.126, 15.664], [6.596, 4.098, 18.391]]}, "structure_after_r2SCAN": {"cell_angstrom": [10.5, 10.5, 29.0], "elements": "O O O O O O O O O O Si O O Si O Si O Si Si Si O O Si O Si Si O O O O O O O O O Si Si Si Si O O O O Si Si Si Si O O O O O O Si O Si Si Si O Si Si O O O Si O O O O O O O Hf O O Hf O O O Hf Hf O Hf O Hf Hf Hf Hf O Hf O O Hf O O O Hf Hf Hf O O O O O O O O O O O O Hf Hf O Hf Hf O O O Hf O O Hf O O O O O Hf O O O O O O Hf O O Hf O O O O Hf O Nb O O Nb O O O Nb O O O O Ga O O Nb O Nb O Ga Nb O O O O", "tags": "00000010100110011001011100111000000101111111001101010010101110101011111111121122221111221121212211222221111222121122121111112121212212212211222211111111111111111111111111", "positions_angstrom": [[5.554, 1.892, 5.993], [6.562, 4.452, 5.485], [10.26, 9.547, 7.431], [0.335, 1.472, 8.55], [4.855, 10.169, 7.358], [3.696, 0.195, 5.017], [9.558, 4.598, 11.423], [0.95, 10.071, 5.104], [1.338, 8.716, 11.986], [6.982, 8.707, 7.459], [5.445, 3.518, 6.288], [3.298, 7.524, 13.333], [4.906, 0.992, 11.064], [2.313, 3.588, 5.921], [0.058, 5.784, 7.696], [3.612, 7.013, 9.394], [2.397, 4.999, 12.408], [0.138, 5.9, 6.082], [1.889, 1.726, 8.153], [4.388, 7.776, 12.186], [4.656, 7.613, 8.263], [2.113, 7.006, 8.763], [7.791, 6.716, 16.431], [7.954, 3.738, 9.432], [2.177, 0.62, 5.477], [10.296, 10.442, 8.759], [7.016, 4.34, 11.834], [2.354, 0.67, 11.723], [8.594, 2.167, 11.387], [8.821, 9.131, 5.4], [3.919, 3.954, 5.83], [5.776, 3.847, 7.878], [0.394, 7.495, 5.732], [2.238, 0.575, 7.086], [6.264, 9.827, 5.217], [5.829, 10.147, 11.194], [7.304, 8.705, 5.845], [3.433, 1.564, 10.784], [0.831, 6.048, 9.095], [10.533, 6.698, 12.741], [8.895, 0.112, 9.562], [6.401, 5.79, 9.798], [3.696, 7.94, 10.714], [2.719, 4.605, 10.861], [7.601, 5.665, 5.928], [6.919, 4.729, 8.682], [8.726, 0.59, 11.119], [5.177, 9.194, 12.327], [7.612, 5.646, 7.55], [3.802, 5.507, 10.03], [9.173, 5.46, 5.481], [10.124, 0.203, 11.875], [2.057, 3.175, 7.469], [10.387, 9.056, 5.888], [0.936, 9.856, 9.762], [5.102, 0.3, 5.874], [6.71, 5.894, 11.399], [5.566, 8.991, 8.224], [1.402, 4.718, 9.889], [1.055, 10.121, 11.347], [8.288, 3.682, 11.03], [7.103, 7.134, 5.391], [5.488, 6.573, 12.181], [1.957, 2.213, 5.055], [9.633, 6.23, 11.505], [1.336, 4.87, 5.571], [5.872, 9.466, 9.729], [8.084, 6.748, 11.624], [3.353, 3.128, 11.059], [10.269, 6.752, 10.097], [2.963, 1.398, 9.281], [7.348, 10.45, 11.66], [5.686, 3.214, 18.403], [9.293, 3.6, 16.374], [9.412, 10.205, 19.615], [2.142, 7.642, 22.336], [3.909, 5.042, 14.968], [2.138, 4.959, 19.614], [9.142, 6.276, 23.812], [10.892, 4.977, 23.44], [5.645, 2.393, 22.339], [5.645, 6.274, 23.808], [10.805, 6.2, 19.694], [9.143, 2.172, 20.213], [2.205, 3.544, 18.217], [8.962, 8.651, 18.327], [7.39, 10.226, 23.438], [7.395, 4.98, 23.439], [7.54, 8.321, 16.504], [7.587, 0.737, 19.758], [7.391, 8.753, 22.046], [6.035, 10.599, 16.42], [2.141, 2.391, 22.34], [2.216, 7.436, 20.206], [2.141, 9.082, 23.861], [9.14, 1.024, 23.815], [5.704, 8.896, 17.438], [10.932, 1.026, 19.793], [10.89, 10.228, 23.439], [3.893, 3.503, 22.054], [10.892, 3.503, 22.052], [9.139, 9.083, 23.858], [5.646, 3.833, 23.865], [5.628, 7.284, 20.328], [2.168, 2.204, 20.223], [9.199, 4.891, 19.938], [10.701, 5.038, 17.891], [5.639, 1.024, 23.81], [10.892, 8.753, 22.049], [3.892, 8.754, 22.048], [1.915, 9.956, 16.996], [9.142, 7.641, 22.333], [4.043, 6.08, 19.616], [9.647, 9.99, 16.957], [5.641, 7.642, 22.334], [3.893, 4.977, 23.441], [1.948, 10.204, 19.751], [2.143, 6.272, 23.809], [5.518, 4.648, 19.962], [7.225, 5.992, 19.682], [10.952, 2.367, 18.283], [2.117, 9.82, 14.283], [2.277, 8.607, 18.483], [7.868, 1.864, 14.504], [9.143, 3.834, 23.865], [3.26, 6.99, 17.824], [10.89, 6.224, 21.853], [1.837, 3.966, 16.244], [9.142, 2.391, 22.34], [5.648, 1.732, 20.033], [2.142, 3.831, 23.868], [3.885, 0.975, 21.854], [9.082, 7.472, 20.192], [3.892, 6.226, 21.854], [10.888, 0.975, 21.855], [3.716, 0.831, 19.736], [5.642, 9.082, 23.862], [7.389, 0.976, 21.854], [9.074, 3.478, 18.481], [7.538, 1.974, 18.23], [2.139, 1.023, 23.813], [7.394, 6.226, 21.851], [7.395, 3.504, 22.051], [3.891, 10.229, 23.439], [4.145, 4.669, 17.82], [2.352, 4.28, 14.251], [8.336, 6.645, 17.997], [4.684, 7.908, 15.93], [6.172, 1.513, 15.266], [10.755, 1.257, 14.981], [10.892, 7.798, 18.316], [2.638, 2.52, 13.905], [4.699, 6.136, 16.425], [6.539, 5.862, 15.85], [4.218, 9.648, 18.655], [10.61, 8.5, 14.816], [7.089, 9.49, 18.879], [9.515, 2.557, 14.858], [5.736, 6.784, 18.072], [1.406, 6.147, 14.912], [10.564, 5.1, 15.961], [10.668, 3.984, 14.292], [1.373, 7.767, 13.637], [4.853, 1.052, 14.012], [3.078, 0.735, 13.802], [0.549, 10.116, 15.761], [5.688, 2.905, 16.319], [3.748, 2.164, 18.244], [9.136, 6.292, 15.612], [7.292, 4.438, 18.272]]}, "run_times": ["melt and quench of 2 cells with the learned potential PET-MAD, 64 runs (170 atoms): 2,083 to 6,668 s each on 4 vCPUs (AMD EPYC, Intel Xeon).", "r²SCAN relaxation, 128 runs (170 atoms): 102 to 1,479 s each on 16 vCPUs (AMD EPYC, Intel Xeon).", "HSE06 single point, 4 runs (170 atoms): 487 to 857 s each on 16 vCPUs (AMD EPYC, Intel Xeon)."]}